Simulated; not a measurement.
{"formula": "Ta3Fe2Ru", "space_group": "P4/mmm", "property": "electric field gradients and quadrupole couplings", "method": {"name": "r²SCAN", "program": "dft", "known_error": "In our tests on 74 crystals, none a known magnet or with a U, 83 quadrupole couplings lay typically 10% from the measured ones, but small ones can be far off, and in four salts with nearly degenerate d orbitals Fe's Mössbauer splittings were mostly 1.6 to 3 times too large."}, "notes": ["The gradients are for atoms at rest. Vzz is the tensor's principal value of largest size. A coupling is the size of eQVzz/h, for the isotope's tabulated quadrupole moment Q (Stone, IAEA, INDC(NDS)-0833, 2021). A site's number counts its element's sites in the structure's order.", "Spin–orbit coupling is left out, which can move the gradients at and beside Ta. In our tests it moved some heavy elements' by next to nothing, and Bi's in Bi₂Se₃ by over half.", "The gradients are those of the magnetic state, whose order, uneven filling of the orbitals or slight distortion can give a site a gradient or an asymmetry that the structure's symmetry forbids. Where it makes a site's atoms differ, the largest is given. An NQR line leaves out the hyperfine field of that order, which would split it.", "The remaining notes are on the crystal's structure and ground state.", "r²SCAN puts the magnetic metals Cr, Fe and Co too low in energy beside many of their compounds, so one that has been made can seem unstable, most of all where that element is among its competing phases.", "r²SCAN can give a metal moments that are too large, or that the real one lacks, and can choose the wrong order."], "caution": "Some of these results are doubtful; see the notes after them.", "values": {"sites": {"Ta1": {"Vzz_1e21_V_per_m2": -4.43, "asymmetry": 0.0, "isotope": "181Ta", "quadrupole_coupling_size_MHz": 340, "highest_NQR_line_MHz": 72.8}, "Ta2": {"Vzz_1e21_V_per_m2": 1.87, "asymmetry": 0.0, "isotope": "181Ta", "quadrupole_coupling_size_MHz": 143, "highest_NQR_line_MHz": 30.7}, "Fe": {"Vzz_1e21_V_per_m2": 1.03, "asymmetry": 0.0}, "Ru": {"Vzz_1e21_V_per_m2": -1.19, "asymmetry": 0.0, "Vzz_axis": "along c", "isotope": "101Ru", "quadrupole_coupling_size_MHz": 13.3, "highest_NQR_line_MHz": 3.98}}}, "structure": {"cell": {"a": 3.087, "c": 9.356}, "sites": [["Ta", "1a", 0, 0, 0], ["Ta", "2g", 0, 0, 0.324], ["Fe", "2h", 0.5, 0.5, 0.1679], ["Ru", "1d", 0.5, 0.5, 0.5]], "relaxed_in": "r²SCAN", "starting_structure": "a calculated one from the Alexandria database"}, "ground_state": {"method": "r²SCAN", "program": "dft", "energy_above_hull_meV_per_atom": 26, "magnetic_order": "ferromagnetic"}, "notes_on_the_results": {"notes": ["By Löwdin's projections, Ru's d orbitals hold 7.34 electrons, and dxy + dx²−y² − (dxz + dyz)/2 − dz² is +0.05, with z along the axis of Vzz. These counts move charge from anions to cations, so they compare only between sites with like neighbours, and to about 0.03 electron. A positive imbalance makes Vzz more positive, but uneven p orbitals, which aren't counted, often outweigh it.", "At Ta1, Ta2 and Fe, a coarser mesh of k-points may change the gradient by up to a quarter, or by 0.04 × 10²¹ V/m² where it is small."]}, "run_times": {"this_property": ["r²SCAN single point with electric field gradients, 2 runs (6 atoms, spin-polarised): 50 s (4,332 k-points) and 66 s (2,250 k-points) on 16 vCPUs (Intel Xeon).", "r²SCAN single point (6 atoms, 1,024 k-points, spin-polarised): 45 s on 4 vCPUs (Intel Xeon).", "Together these used 34 vCPU-minutes."]}}